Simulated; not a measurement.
{"formula": "Th(NO3)2(OH)2·2H2O", "space_group": "C2/c", "property": "Seebeck coefficient against doping and temperature", "of": {"carriers": "holes"}, "method": {"name": "Boltzmann equation at a constant relaxation time, on r²SCAN's bands with spin–orbit coupling and without rVV10", "program": "The DFT code and BoltzTraP2 26.3.1", "known_error": "In our only tests with gaps over 1 eV in r²SCAN, on three oxides and TiCoSb, whose gaps reach 2.2 eV, it fell short of all 14 measured coefficients, typically by a third."}, "notes": ["BoltzTraP2 interpolated the bands from 37 k-points that symmetry leaves distinct, and misses further points near the edges by about 2 meV.", "Each mass is that of one parabolic band with as many holes and the same conductivity or Seebeck coefficient.", "The values without an axis are for grains of all orientations side by side. In so low a symmetry the axes are the conductivity's principal ones, which are found anew at each doping and temperature.", "While one sign of carrier conducts, the coefficient depends on how the relaxation time changes with energy, and not on its length. The second set of values has scattering in proportion to the density of states, which in doped crystals missed measurements by more, nearly always falling short, and sometimes had the wrong sign.", "Doping only moves the Fermi level in the static crystal's bands, which is crude at 10²¹ per cm³. Phonon drag and polarons are left out, and whether the crystal can be so doped or so heated isn't calculated.", "The remaining notes are on the crystal's structure and ground state.", "The gap in r²SCAN+rVV10 is typically 20 to 30% too narrow, by our tests."], "caution": "Some of these results are doubtful; see the notes after them.", "structure": {"cell": {"a": 13.935, "b": 9.021, "c": 5.808, "beta": 102.33}, "sites": [["Th", "4e", 0, 0.1494, 0.25], ["N", "8f", 0.1689, 0.3697, 0.159], ["H", "8f", 0.0799, 0.3903, 0.6239], ["H", "8f", 0.1496, 0.0636, 0.9675], ["H", "8f", 0.1642, 0.274, 0.6594], ["O", "8f", 0.0784, 0.4013, 0.1364], ["O", "8f", 0.0862, 0.032, 0.9929], ["O", "8f", 0.0927, 0.2839, 0.6224], ["O", "8f", 0.1973, 0.247, 0.2516], ["O", "8f", 0.2245, 0.4569, 0.0914]], "relaxed_in": "r²SCAN+rVV10", "starting_structure": "a measured one from the Crystallography Open Database"}, "values": {"net_doping_per_cm3": [1e+18, 1e+19, 1e+20, 1e+21], "seebeck_coefficient_microvolt_per_K": {"300 K": [804, 605, 406, 203], "600 K": [840, 642, 443, 243], "900 K": [867, 669, 471, 271]}, "seebeck_coefficient_with_scattering_by_density_of_states_microvolt_per_K": {"300 K": [810, 612, 413, 208], "600 K": [851, 652, 454, 255], "900 K": [882, 683, 485, 286]}, "seebeck_coefficient_by_axis_microvolt_per_K": {"best conducting": {"300 K": [798, 600, 401, 197], "600 K": [836, 638, 439, 239], "900 K": [869, 671, 472, 274]}, "second": {"300 K": [815, 616, 418, 214], "600 K": [842, 644, 445, 243], "900 K": [862, 663, 464, 264]}, "third": {"300 K": [801, 603, 404, 201], "600 K": [845, 647, 448, 249], "900 K": [871, 673, 474, 275]}}, "conductivity_over_relaxation_time_1e18_per_ohm_m_s": {"300 K": [0.0011, 0.011, 0.11, 1.0], "600 K": [0.00073, 0.0073, 0.073, 0.7], "900 K": [0.00056, 0.0056, 0.056, 0.54]}, "conductivity_over_relaxation_time_by_axis_1e18_per_ohm_m_s": {"best conducting": {"300 K": [0.0015, 0.015, 0.15, 1.4], "600 K": [0.00094, 0.0094, 0.094, 0.89], "900 K": [0.00072, 0.0072, 0.071, 0.69]}, "second": {"300 K": [0.00092, 0.0092, 0.092, 0.89], "600 K": [0.00065, 0.0065, 0.065, 0.62], "900 K": [0.0005, 0.005, 0.049, 0.47]}, "third": {"300 K": [0.0009, 0.009, 0.09, 0.85], "600 K": [0.00061, 0.0061, 0.061, 0.58], "900 K": [0.00048, 0.0048, 0.048, 0.46]}}, "fermi_level_below_the_valence_band_top_eV": {"300 K": [-0.21, -0.15, -0.09, -0.02], "600 K": [-0.44, -0.32, -0.2, -0.08], "900 K": [-0.69, -0.51, -0.33, -0.15]}, "conductivity_mass_in_electron_masses": {"300 K": [26, 26, 26, 27], "600 K": [38, 38, 39, 40], "900 K": [50, 50, 50, 52]}, "seebeck_mass_in_electron_masses": {"300 K": [11, 11, 11, 9.9], "600 K": [7.3, 7.3, 7.3, 6.9], "900 K": [6.0, 6.0, 6.0, 5.8]}, "highest_power_factor_over_relaxation_time_1e10_W_per_m_K2_s": {"300 K": 4.3, "600 K": 4.1, "900 K": 4.0}, "doping_at_that_power_factor_per_cm3": {"300 K": 1e+21, "600 K": 1e+21, "900 K": 1e+21}, "seebeck_coefficient_at_that_power_factor_microvolt_per_K": {"300 K": 203, "600 K": 243, "900 K": 271}, "gap_of_these_bands_eV": 4.14}, "ground_state": {"method": "r²SCAN+rVV10", "program": "dft", "energy_above_hull_meV_per_atom": 0, "magnetic_order": "none"}, "notes_on_the_results": {"notes": ["The holes are so heavy that they may hop rather than move in bands, which the calculation assumes.", "The bands have a gap of 4.14 eV, against a gap of 4.15 eV without spin–orbit coupling. r²SCAN puts empty f bands too low and filled ones too high, so these results would be unreliable if the narrow f bands of Th lay near a band edge, which this calculation doesn't tell.", "Within 0.3 eV of their top, the valence bands have maxima at the zone-boundary point k = (0.5, 0.5, 0) (one valley), at Γ (one valley, 0.01 eV lower), at a point near k = (0, 0.54, 0.5) (2 valleys, 0.06 eV lower), at a point near k = (0, 0.37, 0) (2 valleys, 0.09 eV lower) and further off at other points. Here k is in the reciprocal axes of the conventional cell. Valleys with a barrier of under 15 meV between them count as one.", "The highest power factor is sought among the dopings of 10¹⁷ to 10²¹ per cm³ that give the coefficient the carriers' own sign, and leave the Fermi level within 0.5 eV of the gap. At 300, 600 and 900 K it is still rising at one of those limits."]}, "run_times": {"this_property": ["r²SCAN single point (38 atoms, 32 k-points): 16 s on 4 vCPUs (AMD EPYC).", "r²SCAN single point (38 atoms, 112 k-points): 15 s on 16 vCPUs (AMD EPYC).", "r²SCAN single point with band energies, 3 runs (38 atoms, 32 k-points): from 8 s (bands at 15 k-points) to 16 s (bands at 78 k-points) on 16 vCPUs (AMD EPYC), summing to 38 s.", "r²SCAN+SOC single point with band energies, 2 runs (38 atoms, 32 k-points): 56 s (bands at 40 k-points) and 71 s (bands at 37 k-points) on 16 vCPUs (Intel Xeon).", "BoltzTraP2, band interpolation and Boltzmann transport (38 atoms, 19 bands, 37 irreducible k-points): 4 s on 4 vCPUs (Intel Xeon).", "BoltzTraP2, band interpolation and search for valleys (38 atoms, 19 bands, 37 irreducible k-points): 2 s on 4 vCPUs (Intel Xeon).", "Together these used 49 vCPU-minutes."]}}